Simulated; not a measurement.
{"formula": "Sc2Pt5Al", "space_group": "Pbam", "property": "Bader charges", "method": {"name": "r²SCAN, with Bader's analysis of the density", "program": "our DFT code", "known_error": "In our tests on over 100 crystals, our DFT code's and VASP's mean charges of an element differed by 0.01 e in the median, and by about 0.3 e at most, in perchlorates, where our DFT code's match a calculation with all the electrons."}, "notes": ["Sites are numbered by element in the order of the structure's list, and are given only where an element's atoms differ by 0.05 e or more.", "A Bader charge is not an oxidation state: in a salt it's usually smaller, and in an alloy it also counts how the atoms share the space.", "Our own script averages the atoms' charges, and gives any maximum of the density on a bond between two like atoms of a non-metal or metalloid to those atoms.", "Electrons between the atoms, as in an electride, count as an atom's unless the density has a maximum there.", "The values leave out spin–orbit coupling."], "values": {"mean_charges_e": {"Sc": 1.71, "Pt": -1.1, "Al": 2.07}, "charges_of_unlike_sites_e": {"Pt1": -1.03, "Pt2": -1.28, "Pt3": -0.95}, "mean_basin_volumes_Å3": {"Sc": 9.1, "Pt": 20.5, "Al": 5.5}}, "structure": {"cell": {"a": 5.588, "b": 11.11, "c": 4.074}, "sites": [["Sc", "4g", 0.1921, 0.1405, 0], ["Pt", "2b", 0, 0, 0.5], ["Pt", "4g", 0.1985, 0.3942, 0], ["Pt", "4h", 0.0511, 0.7424, 0.5], ["Al", "2d", 0, 0.5, 0.5]], "relaxed_in": "r²SCAN", "starting_structure": "a calculated one from the Alexandria database"}, "ground_state": {"method": "r²SCAN", "program": "our DFT code", "energy_above_hull_meV_per_atom": 3, "magnetic_order": "none"}, "run_times": {"this_property": ["Our DFT code, r²SCAN single point with Bader charges (16 atoms, 378 k-points): 21 s on 16 vCPUs (AMD EPYC)."]}}